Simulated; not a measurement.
{"formula": "Ca8Mn3N8", "space_group": "C2/m", "property": "band gap", "method": {"name": "HSE06, without phonons or spin–orbit coupling", "program": "dft", "known_error": "In our tests HSE06 and r²SCAN disagreed on which magnets are half-metals, as on Co₂MnSi and Co₂FeSi, and we have no test of one spin's gap against measurement."}, "notes": ["HSE06 exaggerates a metal's splitting of the spins, and can make a half-metal of one that really has no such gap, or no moments.", "The calculation keeps the crystal's symmetry, so it could miss a gap that needs orbitals or charges to order, or atoms to pair.", "The remaining notes are on the crystal's structure and ground state.", "r²SCAN can give a metal moments that are too large, or that the real one lacks, and can choose the wrong order."], "caution": "The crystal's structure or ground state is in some doubt; see the notes after the results.", "structure": {"cell": {"a": 17.885, "b": 4.962, "c": 7.204, "beta": 107.05}, "sites": [["Ca", "4i", 0.0927, 0, 0.4728], ["Ca", "4i", 0.1682, 0, 0.9614], ["Ca", "4i", 0.3033, 0, 0.6938], ["Ca", "4i", 0.47, 0, 0.2535], ["Mn", "2a", 0, 0, 0], ["Mn", "4i", 0.3104, 0, 0.2922], ["N", "4i", 0.0302, 0, 0.7696], ["N", "4i", 0.2182, 0, 0.3225], ["N", "4i", 0.3226, 0, 0.0659], ["N", "4i", 0.3944, 0, 0.4973]], "relaxed_in": "r²SCAN", "starting_structure": "a calculated one from the Materials Project"}, "values": {"band_gap_eV": 0.0, "gap_of_one_spin_eV": 1.68}, "ground_state": {"method": "r²SCAN", "program": "dft", "energy_above_hull_meV_per_atom": 39, "band_gap_eV": 0.0, "magnetic_order": "ferrimagnetic"}, "notes_on_the_results": {"notes": ["The valence and conduction bands overlap, by at least 0.43 eV.", "It is a half-metal in HSE06: the majority spin has a gap of 1.68 eV, with the Fermi level about 0.6 eV above the gap's lower edge.", "In r²SCAN it is a half-metal too.", "The remaining notes are on the crystal's structure and ground state.", "Without a U, r²SCAN may turn an insulating nitride with moments into a metal: in our tests HSE06 opened a gap of over 0.3 eV in 12 of 40 such metals."]}, "run_times": {"this_property": ["HSE06 single point with band energies (19 atoms, 64 k-points, bands at 10 k-points, spin-polarised): 2.2 min on 16 vCPUs (AMD EPYC).", "HSE06 single point with band energies (19 atoms, 64 k-points, bands at 10 k-points, spin-polarised): 3.6 min on 32 vCPUs (Intel Xeon).", "PBEsol+U single point, 3 runs (19 atoms, 9 k-points, spin-polarised): 7 to 9 s each on 4 vCPUs (AMD EPYC), summing to 24 s.", "PBEsol+U search for the lowest filling of the orbitals (19 atoms, 9 k-points, spin-polarised, light settings): 8 s on 4 vCPUs (AMD EPYC).", "Together these used 2.5 vCPU-hours."]}}